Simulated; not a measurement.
{"formula": "K5OCl", "space_group": "C2/c", "property": "relaxed structure and formation energy", "method": {"name": "r²SCAN+rVV10", "program": "dft"}, "notes": ["A learned potential took the relaxation's first steps, and DFT finished it. No distortion of lower symmetry was looked for, except any that an order of spins or orbitals brings, so the crystal may be unstable against one.", "The hull is built from a list of measured and predicted phases of these elements, in the same method. Most of those were relaxed by a learned potential and then loosely by DFT, which in a few left the potential's cell as it was.", "The states at the Fermi level are averaged over about 0.1 eV.", "A label such as K1 counts that element's sites, in the structure's order.", "The formation energy is relative to bcc K, O₂ molecules and Cl₂ molecules.", "Our list of phases has no other structure of this formula, so none was compared."], "values": {"formation_energy_eV_per_atom": -1.104, "energy_above_hull_meV_per_atom": 71, "cohesive_energy_eV_per_atom": 2.36, "band_gap_eV": 0.0, "states_at_fermi_level_per_eV_per_atom": 0.3, "unenhanced_sommerfeld_coefficient_mJ_per_K2_per_mol_of_atoms": 0.72, "density_g_per_cm3": 1.52, "volume_Å3_per_atom": 38.55, "magnetic_order": "none", "dimensions_of_bonding": 3, "is_polar": false, "nearest_neighbours_Å": {"K–O": 2.57, "K–Cl": 3.23}, "neighbours": {"K1": "2 O at 2.66 Å (152° apart) and 1 Cl at 3.23 Å [KO₂Cl, flat, with angles of 104 and 152°]", "K2": "1 O at 2.57 Å and 2 Cl at 3.26 and 3.28 Å [KOCl₂, with angles of 104, 107 and 147°]", "K3": "1 O at 2.65 Å and 1 Cl at 3.30 Å (O–K–Cl 177°)", "O": "6 K (2 at 2.57, 2 at 2.65 and 2 at 2.66 Å) [OK₆ octahedron, angles 86 to 94°]", "Cl": "7 K at 3.23 to 3.30 Å [distorted ClK₇ pentagonal bipyramid]"}, "shortest_distances_of_other_pairs_Å": {"K–K": 3.55}, "lowest_mixture_of_other_formulas": [{"formula": "K2O", "space_group": "Fm-3m", "share_of_atoms": 0.429, "formation_energy_eV_per_atom": -1.214, "structure_is_from": "the Materials Project"}, {"formula": "KCl", "space_group": "Fm-3m", "share_of_atoms": 0.286, "formation_energy_eV_per_atom": -2.288, "structure_is_from": "the Materials Project"}, {"formula": "K", "share_of_atoms": 0.286}], "energy_above_that_mixture_meV_per_atom": 71}, "structure": {"cell": {"a": 12.947, "b": 8.818, "c": 10.326, "beta": 113.71}, "sites": [["K", "4e", 0, 0.0718, 0.25], ["K", "8f", 0.0162, 0.2866, 0.9681], ["K", "8f", 0.2233, 0.0207, 0.6157], ["O", "4a", 0, 0, 0], ["Cl", "4e", 0, 0.4381, 0.25]], "relaxed_in": "r²SCAN+rVV10", "before_relaxation": {"source": "a calculated one from the Alexandria database", "space_group": "C2/c", "cell": {"a": 13.197, "b": 8.994, "c": 10.535, "beta": 113.82}, "sites": [["K", "4e", 0, 0.0716, 0.25], ["K", "8f", 0.017, 0.2847, 0.9672], ["K", "8f", 0.2234, 0.0209, 0.6166], ["O", "4a", 0, 0, 0], ["Cl", "4e", 0, 0.4392, 0.25]]}}, "notes_on_the_results": {"notes": ["No moments survive from a start with parallel spins."], "on_the_method": {"known_error": "On compounds with a large volume per atom in our tests, it missed measured formation enthalpies by 0.06 eV per atom and volumes by 1.7% on average. Its competing phases and elements may have used any of our builds. Put on one zero, their energies agreed within 0.13 meV per atom in nine of ten, but about one magnetic run in fifty ended in another state."}}, "run_times": {"relaxation_and_ground_state": ["The learned potential PET-MAD, first guess at the structure, which DFT may not use (14 atoms): 12 s on 4 vCPUs (Intel Xeon).", "r²SCAN+rVV10 single point, 3 runs (14 atoms): from 19 s (75 k-points, light settings) to 63 s (75 k-points, spin-polarised, light settings) on 4 vCPUs (Intel Xeon), summing to 1.7 min.", "r²SCAN+rVV10 relaxation (14 atoms, 75 k-points, 5 steps): 56 s on 4 vCPUs (Intel Xeon).", "r²SCAN+rVV10 relaxation (14 atoms, 192 k-points, 4 steps): 4 s on one H100 GPU.", "r²SCAN+rVV10 single point with band energies (14 atoms, 84 k-points, bands at 132 k-points): 2.6 min on 4 vCPUs (Intel Xeon Platinum 8375C).", "Together these used 22 vCPU-minutes and 4 s of an H100."]}}